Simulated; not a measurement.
{"formula": "Ca2Au3Ga2", "space_group": "C2/m", "property": "optical response and colour of a metal", "method": {"name": "r²SCAN", "program": "dft", "known_error": "In our tests on 21 metals, its reflectance near 633 nm missed the measured one by 4 percentage points in the median, but by 19 to 28 in copper, TiN and AuAl₂, and in an earlier test by 38 in VN."}, "notes": ["The spectrum is that of independent particles, without local fields or spin–orbit coupling. The free electrons' damping isn't calculated, but taken as 0.1 eV. The transitions between bands are smeared by 0.1 eV, and their lifetimes, which would smooth peaks and dips, are left out.", "A reflectance is a flat surface's at normal incidence, and the colour is that of its mirror reflection in daylight. They and ε are means over polarisations. The film is free-standing and has that mean ε, and the sunlight is AM1.5G. The sphere is far smaller than the wavelength, and a value for a range is a mean over photon energy.", "r²SCAN puts the filled d bands of Au too high, so any transitions from them begin too low, in a true metal by some tenths of an eV.", "The lowest plasmon is taken as the first energy at which ε₁ rises through zero with an ε₂ under 2, or under 5 if that zero is sharp. The strongest peak of energy loss can lie far higher. Over 8 eV ε₁ often grazes zero, so the plasmon can be many eV wide, and another zero could have counted. Its energy hasn't been tested against measurement."], "structure": {"cell": {"a": 10.923, "b": 4.091, "c": 7.25, "beta": 115.61}, "sites": [["Ca", "4i", 0.3709, 0, 0.2343], ["Au", "2a", 0, 0, 0], ["Au", "4i", 0.1162, 0, 0.4378], ["Ga", "4i", 0.3452, 0, 0.7727]], "relaxed_in": "r²SCAN", "starting_structure": "a calculated one from the Alexandria database"}, "values": {"unscreened_plasma_energy_of_free_electrons_eV": 4.59, "least_unscreened_plasma_energy_over_polarisations_eV": 3.3, "polarisation_of_plasmon_and_onset": "in the direction in which the crystal conducts best", "lowest_plasmon_eV": 12.0, "interband_onset_eV": null, "reflectance_percent": {"450 nm": 60, "550 nm": 63, "633 nm": 64, "650 nm": 64}, "permittivity_at_633_nm": {"ε1": -9.6, "ε2": 19}, "interband_ε2": {"0.5 eV": 71, "0.75 eV": 46, "1 eV": 27, "1.25 eV": 27, "1.5 eV": 27, "2 eV": 18, "3 eV": 7.3, "5 eV": 5.6}, "plasmonic_quality_−ε1/ε2_at_633_nm": 0.51, "colour_CIELAB": {"L*": 83, "a*": -1, "b*": 3, "C*": 3}, "sunlight_absorbed_by_an_opaque_piece_percent": 36, "daylight_through_a_10_nm_film_percent": 27, "width_of_hyperbolic_range_eV": 0.0, "absorption_of_a_small_sphere_in_water_um2_per_um3": {"400 to 700 nm": 21, "700 to 1350 nm": 5.3}, "mean_interband_ε2_from_800_to_2500_nm": 37}, "ground_state": {"method": "r²SCAN", "program": "dft", "energy_above_hull_meV_per_atom": 89, "magnetic_order": "none"}, "notes_on_the_results": {"notes": ["The free electrons' plasma energy is 4.59 eV (5.5 along b, 4.7 at 51° from c and 3.3 at 25° from a). The plasmon is given for light polarised in the direction in which the crystal conducts best. That polarisation's ε₁ first rises through zero at 4.28 eV, but with an ε₂ of 3.8 that is too damped to count as a plasmon. With such a loss a zero counts only if its width is under a fifth of its energy, and this one's width is 2.10 eV. The lowest zero that is sharp, or has little loss, is the plasmon at 12.00 eV.", "For light polarised in the direction in which the crystal conducts best, the ε₂ of the transitions between bands is already over 1 at 0.3 eV, the lowest energy that is looked at, so no onset is given. A clear window, in which it stays under 1 just above the plasmon, is looked for only where the plasmon lies under 5 eV.", "At 633 nm, by axis, ε is −15 + 18i along b, −13 + 22i at 55° from c and −0.77 + 17i at 29° from a. Depending on the polarisation, the reflectance runs from 52 to 72%, a contrast of 20 points.", "Between 0.5 and 5 eV, a small sphere of it in water absorbs with its most prominent peak at 3.84 eV, where its cross-section for each volume is 73 μm² per μm³ and ε is −2.3 + 3.6i for the polarisation that absorbs most. The sphere's plasmon needs ε₁ near −3.5 and a small ε₂.", "From 3.37 eV to 5.35 eV, ε₁ is negative for one polarisation and positive for another, and that is the widest of several such stretches. But to count as hyperbolic it has to be larger in size than ε₂ in both, and no such range is 0.05 eV wide. Within that stretch it comes nearest at 4.28 eV, where ε is −1.8 + 6.0i at 47° from c and 1.4 + 5.9i at 21° from a.", "The remaining notes are on the crystal's structure and ground state.", "Another structure of this formula, one from Alexandria in space group Cmcm, lies 72 meV per atom below the crystal."]}, "run_times": {"this_property": ["r²SCAN single point with independent-particle optics (7 atoms, 450 k-points, 106 bands, k·p interpolation between the k-points): 2.7 min on 4 vCPUs (Intel Xeon)."]}}